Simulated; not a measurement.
{"title": "On amorphous HfO₂ with 6.7 F per nm², one Hf atom takes 1 CO", "sort": "ligand addition", "process": "A model of a step in thermal atomic layer etching. Materials and reagents are varied systematically, so this pair needn't be a known or workable etch.", "surface": "amorphous HfO₂ with 6.7 F per nm². The reacting atom is one of the top Hf atoms, chosen for its bonds to F. As prepared it has 5 F and 1 O as neighbours, of which 1 F is terminal. But the starting surface here is a rebuilt form that a search found, 0.21 eV below the prepared one in r²SCAN+rVV10, in which the Hf atom has 5 F and 1 O as neighbours. An O and an F beside that atom have traded sites.", "notation": "Each energy is that of its equation's right side less the left, so it's negative where energy is released. What isn't in square brackets is a gas.", "series": [{"series": "On fluorides and fluorinated surfaces, a metal atom takes 1 CO", "what_changes": "the surface", "here": "amorphous HfO₂ with 6.7 F per nm²"}, {"series": "On surfaces of HfO₂ that end in a halide, a metal atom takes 1 CO", "what_changes": "the face or the site", "here": "amorphous HfO₂ with 6.7 F per nm²"}, {"series": "On amorphous HfO₂ with 6.7 F per nm², one Hf atom takes 1 of a neutral base", "what_changes": "the ligand", "here": "CO"}, {"series": "On amorphous HfO₂ with 6.7 F per nm², one Hf atom takes one CO after another", "what_changes": "their number", "here": 1}], "method": {"slab": "The slab was cut from a glass that the learned potential PET-MAD-S 1.6 quenched from the melt, and that r²SCAN+rVV10 relaxed to zero stress. Its lower part is held, and carries three split water molecules. That potential placed the water, and annealed the slab, and r²SCAN+rVV10 then chose among several forms. The top's F atoms took the places of the hydroxyls from four split water molecules. For this record DFT relaxed all but the 49 held atoms of the slab's 97 (Hf₂₈H₆O₅₅F₈), in a periodic cell of 11.05 by 10.82 Å at 92° (1.19 nm²) that is 32.5 Å high.", "dft": "Plane-wave PAW DFT in our DFT code, with a cutoff of 570 eV (around which the plane waves fade out), the Γ point alone, Gaussian smearing of 0.02 eV and a dipole correction. Each gas is one molecule in a box, at the same cutoff. Structures were converged on r²SCAN+rVV10's own forces, to 0.03 eV/Å unless a doubt says otherwise, by our optimiser, in which a learned potential only chooses the next point. Each energy is then a single point with a search for lower electronic states, magnetic ones included. The values in HSE06-D3(BJ), rev-vdW-DF2, RPBE and ωB97M-V are such single points on r²SCAN+rVV10's structures, and not those methods' own minima or saddles. RPBE has no dispersion term, so can put a state that dispersion binds, as it does a large adsorbed molecule, far too high.", "search": "Each changed surface was searched with the potential PET-MAD-S 1.6, learned from r²SCAN without spin, with D3(BJ) added, in 144 to 528 relaxations from random starts, short hot dynamics, ligands placed anew and hops of anions. Only forms in which every ligand is whole and bonded to the reacting atom, and no other metal atom has moved by over 1.6 Å, were counted. Those counts include a deeper search, from new starts and with more moves of anions, for the surface without its Hf atom and 4 F. The vacancy was also searched without the limit on moves, which gained 0.1 eV at most. More starts were then made from these states' forms and their relatives' (with other ligands, or more or fewer, on this slab or a like one), and most were first relaxed and ranked with a second learned potential. Such a start led DFT to the given form of [the starting surface]. This record's counts and times leave out that ranking, and the starts that weren't kept. Molecules' shapes and spins were searched with the learned potential OrbMol-v2. DFT relaxed the lowest one or few of each, and its own lowest is given. A lower form may exist."}, "known_errors": ["This sort of step hasn't been checked against measurements on surfaces.", "A search with twice the effort and another seed led DFT to a form of one of the changed surfaces over 0.1 eV lower in 11 of 46 repeated cases (by up to 1.33 eV). Those repeats were made without any deeper search. On halides, slabs with 1.5 to 2.1 times the atoms changed 12 cases' energies by 0.076 eV on average (2.1% of their mean size), and by at most 0.22. VASP, on the same structures and where it found the same total moments, changed 26 cases' energies by 0.035 eV on average (1.3% of their mean size), and by at most 0.18. A finer k-mesh changed 24 cases' energies by 0.007 eV on average (0.2% of their mean size), and by at most 0.08.", "With two or more ligands on the atom, one search alone can miss a far lower form. ", "Molecules and crystals passed our check of the changes between like cases, against measured or tabulated enthalpies, which include the vibrations that these energies lack. r²SCAN+rVV10's mean errors, with their shares of the enthalpies' mean size, were 0.17 eV (5%) for 19 sublimations of halides, 0.10 eV (9%) for 13 gaseous dimers and adducts, 0.31 eV (33%) for 9 gas reactions that each exchange two to four F for Cl (half of it from InF₃ alone) and 0.33 eV (35%) for 4 reactions that form gaseous acetylacetonates. In the first two groups its values mostly lie above the enthalpies. On r²SCAN+rVV10's structures the four shares were 4, 8, 50 and 52% in HSE06-D3(BJ); 11, 10, 39 and 46% in rev-vdW-DF2; 43, 42, 41 and 53% in RPBE; 4, 5, 35 and 24% in ωB97M-V.", "Energies are electronic ones, extrapolated to no smearing, with no zero-point, thermal or entropy terms and no spin–orbit coupling. They hold for this slab and coverage, and the slab's size wasn't varied for this case.", "These are differences between minima. No barrier was calculated, nor any decomposition of the ligands, and each gas is the one written molecule, though some would condense or form larger ones."], "doubts": ["This is one patch of 1.2 nm² of one glass, whose sites differ from each other and from other patches'."], "values": [{"quantity": "energy to take up the last ligand", "definition": "[the starting surface] + CO → [the surface with 1 CO on its Hf atom]", "eV": {"r²SCAN+rVV10": -0.21, "HSE06-D3(BJ)": -0.05, "rev-vdW-DF2": 0.03, "RPBE": 1.0, "ωB97M-V": -0.17}, "agreement": "The 4 methods with dispersion lie on both sides of zero, and span 0.24 eV, or 114% of r²SCAN+rVV10's value. RPBE, without dispersion, has the opposite sign to r²SCAN+rVV10."}, {"quantity": "energy for the atom to leave with its ligands", "definition": "[the surface with 1 CO on its Hf atom] → [the surface without its Hf atom and 4 F] + HfF₄(CO)", "eV": {"r²SCAN+rVV10": 4.37, "HSE06-D3(BJ)": 4.01, "rev-vdW-DF2": 3.32, "RPBE": 0.86, "ωB97M-V": 4.52}, "agreement": "The 4 methods with dispersion agree on the sign, and span 1.20 eV, or 27% of r²SCAN+rVV10's value. RPBE, without dispersion, has the same sign as r²SCAN+rVV10."}, {"quantity": "energy for the atom to leave as its plain halide", "definition": "[the starting surface] → [the surface without its Hf atom and 4 F] + HfF₄", "eV": {"r²SCAN+rVV10": 4.53, "HSE06-D3(BJ)": 4.27, "rev-vdW-DF2": 3.63, "RPBE": 1.97, "ωB97M-V": 4.66}, "agreement": "The 4 methods with dispersion agree on the sign, and span 1.03 eV, or 23% of r²SCAN+rVV10's value. RPBE, without dispersion, has the same sign as r²SCAN+rVV10."}, {"quantity": "energy of the whole removal from this site", "definition": "[the starting surface] + CO → [the surface without its Hf atom and 4 F] + HfF₄(CO)", "eV": {"r²SCAN+rVV10": 4.16, "HSE06-D3(BJ)": 3.96, "rev-vdW-DF2": 3.35, "RPBE": 1.86, "ωB97M-V": 4.35}, "agreement": "The 4 methods with dispersion agree on the sign, and span 1.00 eV, or 24% of r²SCAN+rVV10's value. RPBE, without dispersion, has the same sign as r²SCAN+rVV10."}], "notes": ["In the search for the surface with 1 CO on its Hf atom, the learned potential met a form 0.38 eV below its own lowest, in which a ligand was no longer bonded to the reacting atom, and which DFT didn't calculate. That form was passed over, so the state may be metastable.", "With 1 CO, 1 of the surface's own O has changed site. That state's energy includes this, on which the methods can differ much.", "Around the vacancy, 1 of the surface's own O has changed site. That state's energy includes this, on which the methods can differ much."], "states": {"about": "All of these are r²SCAN+rVV10's, unless a key names another method. An atom's number is its place in the cell, and a bonded neighbour is any atom within about 1.3 times the sum of the covalent radii. A slab's gap and edges are those of the whole thin slab at its k-points, surface states and underside included, so they aren't the material's own. Where a molecule has no bound empty level, its LUMO is a state of its box. The dipole is the whole cell's, and is positive where its positive end is on top. Numbers differ from state to state. Positions are those of the reacting atom, its ligands and their bonded neighbours, or of the atoms around a vacancy, with the vacuum along +z.", "each": [{"state": "the starting surface", "formula": "Hf₂₈H₆O₅₅F₈", "other_starts_relaxed_by_dft_lie_higher_by_eV": [0.21], "bonded_neighbours_Å": {"Hf55": "F97 1.88, F72 2.07, F94 2.12, F96 2.16, F95 2.20, O81 1.94"}, "bonds_that_tie_it_to_the_surface_Å": {"Hf55": [1.94, 2.07, 2.12, 2.16, 2.2]}, "bader_charges_e": {"Hf55": 2.83}, "gap_eV": {"r²SCAN+rVV10": 4.42, "HSE06-D3(BJ)": 5.53}, "band_edges_from_the_vacuum_eV": {"r²SCAN+rVV10": {"highest_filled": -7.47, "lowest_empty": -3.05}, "HSE06-D3(BJ)": {"highest_filled": -8.19, "lowest_empty": -2.66}}, "dipole_e_Å": -0.63, "positions_Å": "Hf55 4.42 5.08 17.03; F72 5.22 3.18 17.17; O81 6.02 6.02 16.47; F94 3.00 6.65 17.15; F95 2.74 3.65 16.98; F96 3.51 5.46 15.11; F97 4.49 5.29 18.90"}, {"state": "the surface with 1 CO on its Hf atom", "formula": "Hf₂₈CH₆O₅₆F₈", "other_starts_relaxed_by_dft_lie_higher_by_eV": [0.03, 0.05, 0.06], "bonded_neighbours_Å": {"Hf55": "O81 1.99, O51 2.18, O44 2.26, F97 2.07, F96 2.09, F72 2.19, F95 2.22, C98 2.48"}, "bonds_that_tie_it_to_the_surface_Å": {"Hf55": [1.99, 2.07, 2.09, 2.18, 2.19, 2.22, 2.26]}, "ligands'_bonds_to_metal_atoms_Å": ["CO: C98–Hf55 2.48"], "rise_from_its_starting_place_Å": -1.07, "bader_charges_e": {"Hf55": 2.78, "C98": 1.21, "sum over the ligands": 0.06}, "gap_eV": {"r²SCAN+rVV10": 3.83, "HSE06-D3(BJ)": 5.05}, "band_edges_from_the_vacuum_eV": {"r²SCAN+rVV10": {"highest_filled": -6.86, "lowest_empty": -3.02}, "HSE06-D3(BJ)": {"highest_filled": -7.57, "lowest_empty": -2.52}}, "dipole_e_Å": -0.35, "positions_Å": "O44 5.72 4.24 13.95; O51 3.94 2.73 14.97; Hf55 4.73 4.51 15.96; F72 5.20 2.83 17.28; O81 3.23 5.18 14.83; F95 2.88 3.76 16.94; F96 5.28 6.49 15.58; F97 6.69 4.81 16.52; C98 4.67 5.55 18.21; O99 4.72 6.00 19.23"}, {"state": "CO", "formula": "CO", "bader_charges_e": {"C1": 1.21}}, {"state": "the surface without its Hf atom and 4 F", "formula": "Hf₂₇H₆O₅₅F₄", "other_starts_relaxed_by_dft_lie_higher_by_eV": [0.21, 0.35, 0.42], "bonded_neighbours_Å": {"F92": "Hf82 1.91", "Hf82": "F92 1.91, O81 1.96, O67 1.99, O76 2.11, O54 2.18", "Hf77": "O23 2.00, O51 2.01, O73 2.07, O76 2.15, O53 2.24, O64 2.26", "Hf72": "O23 1.98, O57 1.99, O51 2.07, O65 2.08, F80 2.23, F75 2.34", "Hf70": "F69 1.89, O55 2.01, O78 2.05, O60 2.07, O66 2.11", "Hf24": "O44 2.00, O64 2.01, O25 2.02, O51 2.08, O10 2.11, O79 2.23", "O79": "Hf48 1.99, Hf38 2.20, Hf24 2.23", "Hf38": "O34 1.99, O29 2.05, O10 2.09, O55 2.13, O79 2.20, O83 2.29, O44 2.34"}, "gap_eV": {"r²SCAN+rVV10": 4.35, "HSE06-D3(BJ)": 5.45}, "dipole_e_Å": -0.44, "positions_Å": "Hf24 4.00 3.95 12.77; Hf38 6.21 5.76 11.69; Hf70 7.59 6.55 15.21; Hf72 4.60 1.57 15.97; Hf77 2.01 3.12 15.26; O79 4.14 6.14 12.36; Hf82 1.89 7.03 15.51; F92 3.17 6.84 16.91"}, {"state": "HfF₄(CO)", "formula": "HfCOF₄", "bonded_neighbours_Å": {"Hf1": "F5 1.89, F3 1.90, F2 1.90, F4 1.90, C6 2.65"}, "bader_charges_e": {"Hf1": 2.77, "F2": -0.71, "F3": -0.71, "F4": -0.71, "F5": -0.7, "C6": 1.2}, "homo_lumo_gap_eV": {"r²SCAN+rVV10": 6.96, "HSE06-D3(BJ)": 8.56}, "positions_Å": "Hf1 8.32 9.16 7.83; F2 9.13 7.71 6.90; F3 6.54 8.85 8.42; F4 9.45 10.01 9.11; F5 8.12 10.48 6.50; C6 8.62 7.31 9.71; O7 8.74 6.53 10.50"}, {"state": "HfF₄", "formula": "HfF₄", "bonded_neighbours_Å": {"Hf1": "F5 1.89, F2 1.89, F4 1.89, F3 1.89"}, "bader_charges_e": {"Hf1": 2.78, "F5": -0.69}}]}, "run_times": ["r²SCAN+rVV10 relaxation in our DFT code, with the learned potential PET-MAD choosing the steps, 16 runs (92 to 99 atoms): 44 to 158 s each on 16 vCPUs (AMD EPYC, AMD EPYC 9755, Intel Xeon).", "r²SCAN+rVV10 single point in our DFT code, with a search for lower electronic states, 16 runs (92 to 99 atoms): 86 to 369 s each on 16 vCPUs (AMD EPYC, AMD EPYC 9755, Intel Xeon).", "search for low forms with the learned potential PET-MAD and D3(BJ), 4 runs (92 to 99 atoms): 897 to 3,118 s each on 16 vCPUs (AMD EPYC, Intel Xeon).", "search for low forms with the learned potential PET-MAD and D3(BJ), 2 runs (92 to 97 atoms): 1,340 to 1,864 s each on 32 vCPUs (AMD EPYC, Intel Xeon).", "rev-vdW-DF2 single point in our DFT code, with a search for lower electronic states, 4 runs (92 to 99 atoms): 72 to 142 s each on 16 vCPUs (AMD EPYC, AMD EPYC 9755, Intel Xeon, Intel Xeon 6975P-C).", "RPBE single point in our DFT code, with a search for lower electronic states, 4 runs (92 to 99 atoms): 41 to 106 s each on 16 vCPUs (AMD EPYC, AMD EPYC 9755, Intel Xeon, Intel Xeon 6975P-C).", "HSE06-D3(BJ) single point in our DFT code, with a search for lower electronic states (97 atoms): 20 s on one H100.", "ωB97M-V single point in our DFT code, with a search for lower electronic states (97 atoms): 52 s on one H100.", "HSE06-D3(BJ) single point in our DFT code, with a search for lower electronic states, 2 runs (92 to 99 atoms): 426 to 822 s each on 16 vCPUs (AMD EPYC, AMD EPYC 9755).", "ωB97M-V single point in our DFT code, with a search for lower electronic states, 2 runs (92 to 99 atoms): 2,588 to 3,277 s each on 16 vCPUs (AMD EPYC, Intel Xeon).", "search for a molecule's low forms with the learned potential OrbMol-v2, 3 runs (3 to 7 atoms): 7 to 22 s each on 8 vCPUs (AMD EPYC, Intel Xeon).", "r²SCAN+rVV10 relaxation of a molecule in our DFT code, with the learned potential OrbMol-v2 choosing the steps, 3 runs (2 to 7 atoms): 11 to 23 s each on 16 vCPUs (AMD EPYC).", "r²SCAN+rVV10 single point of a molecule in our DFT code, with a search for lower electronic states, 3 runs (2 to 7 atoms): 36 to 92 s each on 8 vCPUs (AMD EPYC).", "rev-vdW-DF2 single point of a molecule in our DFT code, with a search for lower electronic states, 3 runs (2 to 7 atoms): 18 to 70 s each on 8 vCPUs (AMD EPYC).", "RPBE single point of a molecule in our DFT code, with a search for lower electronic states, 3 runs (2 to 7 atoms): 11 to 33 s each on 8 vCPUs (AMD EPYC).", "HSE06-D3(BJ) single point of a molecule in our DFT code, with a search for lower electronic states (2 atoms): 18 s on 8 vCPUs (AMD EPYC).", "ωB97M-V single point of a molecule in our DFT code, with a search for lower electronic states (2 atoms): 92 s on 8 vCPUs (AMD EPYC).", "HSE06-D3(BJ) single point in our DFT code, with a search for lower electronic states (92 atoms): 20 s on one H200.", "ωB97M-V single point in our DFT code, with a search for lower electronic states (92 atoms): 46 s on one H200.", "HSE06-D3(BJ) single point of a molecule in our DFT code, with a search for lower electronic states, 2 runs (5 to 7 atoms): 11 to 17 s each on one H200.", "ωB97M-V single point of a molecule in our DFT code, with a search for lower electronic states (7 atoms): 24 s on one H200.", "ωB97M-V single point of a molecule in our DFT code, with a search for lower electronic states (5 atoms): 17 s on one H100."]}